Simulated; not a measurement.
{"formula": "Sr2MnAs2", "space_group": "Cmc2_1", "property": "infrared spectrum", "method": {"name": "r²SCAN+rVV10, from the harmonic vibrations at Γ and the Born charges, with those charges from Berry phases, and with the electronic permittivity in HSE06", "program": "dft", "known_error": "In our tests of r²SCAN on 200 measured infrared and Raman lines of 41 crystals, half of the frequencies were within 1.6% and nine in ten within 7%, soft ones worst, but no intensity was compared with a measurement; none of those tests was on a magnet."}, "notes": ["In our tests HSE06's electronic permittivity was 5% below the measured one in MnO, and 7 to 25% below PBEsol+U's in four oxides.", "By symmetry, the optical modes are 5A2, seen in Raman spectra alone; and 9A1 + 4B1 + 9B2, seen in both Raman and infrared spectra.", "Only a few kinds of bond are examined in naming a mode's motion, so it may also stretch others.", "The magnetic order has less symmetry than the atoms, and the modes are averaged over its domains, so any splitting that it causes is left out.", "The lines are at their harmonic, transverse frequencies. Stability away from Γ wasn't calculated. Intensities are areas, averaged over directions and for a mole of the formula as it's written. A relative one has the largest as 100, and is null where symmetry forbids the line. Brackets give the direction of the field that is absorbed. Only the main shares of the kinetic energy are given.", "The remaining notes are on the crystal's structure and ground state.", "Without a U, the gap in r²SCAN+rVV10 of a compound with moments on an open d shell can be several times too narrow.", "r²SCAN+rVV10 can choose the wrong magnetic order, or give one to a crystal that really has none."], "caution": "Some of these results are doubtful; see the notes after them.", "values": {"infrared_active_lines": 22, "strongest_line_cm-1": 168, "its_intensity_km_per_mol": 259, "total_intensity_km_per_mol": 1187, "highest_polar_longitudinal_frequency_cm-1": 245, "lines": [{"frequency_cm-1": 77, "symmetry": "A2", "relative_intensity": null, "raman_active": true, "kinetic_energy": "Sr 67%, As 25%"}, {"frequency_cm-1": 78, "symmetry": "A1 (∥ c)", "relative_intensity": 1, "raman_active": true, "kinetic_energy": "Sr 48%, As 47%"}, {"frequency_cm-1": 83, "symmetry": "B2 (∥ b)", "relative_intensity": 2, "raman_active": true, "kinetic_energy": "Sr 49%, As 27%, Mn 24%"}, {"frequency_cm-1": 87, "symmetry": "B1 (∥ a)", "relative_intensity": 2, "raman_active": true, "kinetic_energy": "Sr 86%"}, {"frequency_cm-1": 93, "symmetry": "A1 (∥ c)", "relative_intensity": 0, "raman_active": true, "kinetic_energy": "Sr 70%, As 19%"}, {"frequency_cm-1": 98, "symmetry": "A1 (∥ c)", "relative_intensity": 0, "raman_active": true, "kinetic_energy": "Sr 58%, As 23%, Mn 18%"}, {"frequency_cm-1": 103, "symmetry": "A2", "relative_intensity": null, "raman_active": true, "kinetic_energy": "Sr 53%, As 26%, Mn 21%"}, {"frequency_cm-1": 116, "symmetry": "B2 (∥ b)", "relative_intensity": 2, "raman_active": true, "kinetic_energy": "Sr 43%, As 39%, Mn 17%"}, {"frequency_cm-1": 117, "symmetry": "A1 (∥ c)", "relative_intensity": 4, "raman_active": true, "kinetic_energy": "Mn 64%, Sr 32%"}, {"frequency_cm-1": 117, "symmetry": "B2 (∥ b)", "relative_intensity": 23, "raman_active": true, "kinetic_energy": "Sr 51%, Mn 32%, As 18%"}, {"frequency_cm-1": 123, "symmetry": "B1 (∥ a)", "relative_intensity": 10, "raman_active": true, "kinetic_energy": "As 53%, Mn 25%, Sr 23%"}, {"frequency_cm-1": 124, "symmetry": "A2", "relative_intensity": null, "raman_active": true, "kinetic_energy": "Sr 68%, As 22%"}, {"frequency_cm-1": 134, "symmetry": "B2 (∥ b)", "relative_intensity": 51, "raman_active": true, "kinetic_energy": "As 47%, Sr 42%"}, {"frequency_cm-1": 140, "symmetry": "A1 (∥ c)", "relative_intensity": 29, "raman_active": true, "kinetic_energy": "As 57%, Sr 33%"}, {"frequency_cm-1": 140, "symmetry": "A2", "relative_intensity": null, "raman_active": true, "kinetic_energy": "As 89%"}, {"frequency_cm-1": 145, "symmetry": "A1 (∥ c)", "relative_intensity": 0, "raman_active": true, "kinetic_energy": "As 57%, Sr 41%"}, {"frequency_cm-1": 152, "symmetry": "B2 (∥ b)", "relative_intensity": 8, "raman_active": true, "kinetic_energy": "Sr 63%, As 35%"}, {"frequency_cm-1": 161, "symmetry": "A1 (∥ c)", "relative_intensity": 16, "raman_active": true, "kinetic_energy": "As 65%, Sr 30%"}, {"frequency_cm-1": 162, "symmetry": "B1 (∥ a)", "relative_intensity": 85, "raman_active": true, "kinetic_energy": "As 57%, Sr 43%"}, {"frequency_cm-1": 164, "symmetry": "B2 (∥ b)", "relative_intensity": 2, "raman_active": true, "kinetic_energy": "As 95%"}, {"frequency_cm-1": 168, "symmetry": "A1 (∥ c)", "relative_intensity": 100, "raman_active": true, "kinetic_energy": "As 62%, Sr 23%, Mn 16%"}, {"frequency_cm-1": 172, "symmetry": "B2 (∥ b)", "relative_intensity": 41, "raman_active": true, "kinetic_energy": "As 57%, Sr 31%"}, {"frequency_cm-1": 184, "symmetry": "B2 (∥ b)", "relative_intensity": 5, "raman_active": true, "kinetic_energy": "Sr 54%, As 23%, Mn 23%"}, {"frequency_cm-1": 189, "symmetry": "B2 (∥ b)", "relative_intensity": 6, "raman_active": true, "kinetic_energy": "Mn 63%, As 19%, Sr 18%", "motion": "stretches Mn–As"}, {"frequency_cm-1": 202, "symmetry": "A1 (∥ c)", "relative_intensity": 0, "raman_active": true, "kinetic_energy": "Mn 54%, As 28%, Sr 18%", "motion": "stretches Mn–As"}, {"frequency_cm-1": 219, "symmetry": "B1 (∥ a)", "relative_intensity": 69, "raman_active": true, "kinetic_energy": "Mn 61%, As 37%", "motion": "stretches Mn–As"}, {"frequency_cm-1": 219, "symmetry": "A2", "relative_intensity": null, "raman_active": true, "kinetic_energy": "Mn 61%, As 37%", "motion": "stretches Mn–As"}]}, "structure": {"cell": {"a": 4.381, "b": 16.421, "c": 7.649}, "sites": [["Sr", "4a", 0, 0.0361, 0], ["Sr", "4a", 0, 0.2063, 0.331], ["Mn", "4a", 0, 0.4076, 0.1433], ["As", "4a", 0, 0.1663, 0.7215], ["As", "4a", 0, 0.44, 0.7976]], "relaxed_in": "r²SCAN+rVV10", "starting_structure": "a calculated one from the Alexandria database"}, "ground_state": {"method": "r²SCAN+rVV10", "program": "dft", "energy_above_hull_meV_per_atom": 30, "magnetic_order": "antiferromagnetic"}, "notes_on_the_results": {"notes": ["The second strongest line, at 162 cm⁻¹, is 85% as strong as the strongest, so a small error could make them change places.", "The Born charges, as means over directions and each element's atoms, are 2.20 for Sr, 1.54 for Mn and −2.97 for As. A line's dipole needn't follow from the mean Born charges, since their principal values run from 1.36 to 3.29 for Sr, from 1.18 to 1.85 for Mn and from −3.68 to −2.44 for As.", "The remaining notes are on the crystal's structure and ground state.", "The crystal lies 30 meV per atom above another structure of this formula, one from Alexandria in space group Ibam."]}, "run_times": {"this_property": ["r²SCAN+rVV10 finite-difference Γ-point phonons with their ground state (20 atoms, 40 k-points, spin-polarised): 24 min on 16 vCPUs (Intel Xeon).", "r²SCAN+rVV10 single point with Berry-phase polarisation, 31 runs (20 atoms, 5×5×5 k-mesh, spin-polarised): 46 s to 4.5 min each on 16 vCPUs, summing to 73 min.", "HSE06 single point (20 atoms, 18 k-points, spin-polarised): 2.3 min on 16 vCPUs (Intel Xeon).", "HSE06 DFPT permittivity and Born charges with their ground state (20 atoms, 18 k-points, further k-points of its own for the field's response, spin-polarised): 48 min on 32 vCPUs (Intel Xeon).", "Together these used 52 vCPU-hours."]}}